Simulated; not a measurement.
{"formula": "BaGaAl", "space_group": "P-6m2", "property": "magnetic ground state among collinear orders", "method": {"name": "r²SCAN", "program": "dft", "known_error": "On metals with no moment on V to Ni or in an f shell in our tests, it told rightly whether a magnet has a net moment or is an antiferromagnet in 4 of 7, gave moments to 7 of 18 that have no magnetic order, and made weak magnets' moments several times too large. Its competing phases and elements may have used any of our builds. Put on one zero, their energies agreed within 0.13 meV per atom in nine of ten, but about one magnetic run in fifty ended in another state."}, "notes": ["The moments are spins alone, and a site's is that within a sphere whose radius is about 0.4 of its atom's shortest bond.", "The polarisation is averaged over about 0.1 eV."], "caution": "Some of these results are doubtful; see the notes after them.", "structure": {"cell": {"a": 4.482, "c": 5.148}, "sites": [["Ba", "1a", 0, 0, 0], ["Ga", "1d", "1/3", "2/3", 0.5], ["Al", "1f", "2/3", "1/3", 0.5]], "relaxed_in": "r²SCAN", "starting_structure": "a calculated one from the Alexandria database"}, "values": {"magnetic_order": "ferrimagnetic", "kind_of_order_is_decided_in_this_method": true, "net_moment_μB_per_formula_unit": 0.07, "magnetisation_T": 0.009, "site_moments_μB": {"Ga": -0.07, "Al": 0.07}, "spin_polarisation_at_fermi_level_percent": 52, "list_of_orders": [{"order": "weak moments", "energy_meV_per_magnetic_atom": 0}, {"order": "no moments", "energy_meV_per_magnetic_atom": 4.5}]}, "ground_state": {"method": "r²SCAN", "program": "dft", "energy_above_hull_meV_per_atom": 16}, "notes_on_the_results": {"notes": ["By their coarse meshes of k-points, the list's energies can be several meV off.", "The crystal lies 16 meV per atom above another structure of this formula, one from Alexandria in space group P4/nmm.", "Spins are opposed in all of the Al–Ga pairs at 2.59 Å. DFT often gives a metal weak moments that the real one lacks, so this one's may not be real.", "This is the lowest state found from five collinear starts. The list's distances and energies, per Ga or Al atom, are from rougher runs with fewer k-points, on the structure relaxed from parallel spins. With the two compared states relaxed and with the full k-points, the best other state whose large spins aren't parallel, which has no moments, lies 5.6 meV per Ga or Al atom higher."]}}